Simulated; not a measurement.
{"formula": "Fe3Al2Si", "space_group": "P-3m1", "property": "phonon-limited electrical resistivity", "method": {"name": "An attempt at harmonic phonons and their coupling to the electrons by linear response in r²SCAN, without spin–orbit coupling, and then at the Boltzmann equation, whose result our own script scales to the converged plasma energy", "program": "dft", "known_error": "In our tests it gave 0.35 to 1.6 times the measured resistivities of 37 compounds, and typically 0.85 times."}, "notes": ["Spin fluctuations are left out, and if they are strong here they would add to the resistivity.", "The remaining notes are on the crystal's structure and ground state.", "r²SCAN puts the magnetic metals Cr, Fe and Co too low in energy beside many of their compounds, so one that has been made can seem unstable, most of all where that element is among its competing phases.", "r²SCAN can give a metal moments that are too large, or that the real one lacks, and can choose the wrong order."], "caution": "Some of these results are doubtful; see the notes after them.", "values": {"resistivity_300K_microohm_cm": null}, "structure": {"cell": {"a": 3.974, "c": 4.907}, "sites": [["Fe", "1a", 0, 0, 0], ["Fe", "2d", "1/3", "2/3", 0.3474], ["Al", "2d", "1/3", "2/3", 0.8432], ["Si", "1b", 0, 0, 0.5]], "relaxed_in": "r²SCAN", "starting_structure": "a calculated one from the Alexandria database"}, "ground_state": {"method": "r²SCAN", "program": "dft", "energy_above_hull_meV_per_atom": 66, "magnetic_order": "antiferromagnetic", "kind_of_order_is_decided_in_this_method": false}, "notes_on_the_results": {"notes": ["No value is given. The ground state has moments, which a run in PBEsol didn't keep, and this calculation is of the crystal without them.", "The run's numbers follow all the same. They may be far off.", "The DFT code relaxed the crystal again in r²SCAN, where its volume is 2.1% smaller. Linear response gave its harmonic phonons and their coupling to the electrons, on a mesh that stands for a supercell 12 Å wide. The electrons' smearing of 0.4 eV, with which the phonons were calculated, can hide a weak charge-density wave. For the sums over the Fermi surface, the phonons and their coupling were interpolated onto a much denser mesh.", "By the Boltzmann equation, phonons give a perfect crystal 15.0 μΩ cm at 300 K, as the inverse of its mean conductivity. It is 14.2 in the plane of a and b, and 16.8 along c.", "Carriers, in r²SCAN: a plasma energy of 4.72 eV, 1.05 states per eV per atom at the Fermi level, and a root mean square speed of 0.30 × 10⁶ m/s. The plasma energy is a root mean square over directions. It is 4.89 in the plane of a and b, and 4.36 along c. The density of states is averaged over much less than 0.1 eV, and a mean over that range differs from it.", "Scattering: λ = 0.29, and λ_tr = 0.33 with each collision counted by how much it turns the current. Half of λ_tr comes from phonons under 26.7 meV. The lifetime, by Drude's formula, is 14.7 fs.", "In μΩ cm, the resistivity is 1207 λ_tr over the square of the plasma energy in eV, times 0.90 for how fully 300 K excites the phonons, and times 0.94 for the rest: the current favours the states that scatter least, and the bands change within kT of the Fermi level. With only the temperature and the phonons' excitation changed, as in Ziman's formula, it rises by 0.401% per K at 300 K, and falls to 1.27 μΩ cm at 77 K, where that formula errs high. Half of the resistivity at 77 K comes from phonons under 24.2 meV.", "The mean free path, weighted by the current, is 5.78 nm. A square wire 8 nm wide along a, the best of three directions at right angles, would have 23.7 μΩ cm, if its walls scatter every electron diffusely. Wires in other directions may differ: in our two tests on cubic metals, they gave up to 7% more in NiAl, and about twice as much in ReO₃.", "By Drude's formula, the resistivity is scaled from the plasma energy on the Fermi surface's mesh to the converged one. The mean free path isn't scaled, and its change with the mesh isn't given. With an eighth of the points on the mesh for the Fermi surface, the resistivity comes out within 1%, and the wire's differs by under 1%. The full mesh's density of states is within 3% of the converged one. The phonons' own mesh wasn't refined. At q = (0.5, 0, 0) and q = (0.5, 0, 0.5) in the reciprocal axes of the cell that is given, where a distortion would double the primitive cell, the phonons are merely interpolated, so an instability there could be missed.", "The remaining notes are on the crystal's structure and ground state.", "The magnetic order is undecided, since the lowest states are too close to rank with confidence.", "In its magnetic order, a distortion strains the crystal by up to 1.7% and shifts atoms by up to 0.05 Å, which is averaged out in the structure that is given."]}, "run_times": {"this_property": ["r²SCAN single point, 2 runs (6 atoms): 6 s (144 k-points) and 15 s (1,690 k-points) on 4 vCPUs (Intel Xeon).", "r²SCAN relaxation (6 atoms, 800 k-points, 6 steps): 29 s on 4 vCPUs (Intel Xeon).", "r²SCAN DFPT electron–phonon coupling with its ground state, Boltzmann resistivity and Eliashberg equations (6 atoms, 486 k-points, 18-point q-mesh, 9,216-point fine k- and q-mesh): 25 min on 16 vCPUs (Intel Xeon).", "Together these used 6.7 vCPU-hours."]}}